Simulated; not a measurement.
{"formula": "C14H16N2S2", "space_group": "P2_1/c", "property": "Bader charges", "method": {"name": "r²SCAN+rVV10, with Bader's analysis of the density", "program": "our DFT code", "known_error": "In our tests on over 100 crystals, our DFT code's and VASP's mean charges of an element differed by 0.01 e in the median, and by about 0.3 e at most, in perchlorates, where our DFT code's match a calculation with all the electrons."}, "notes": ["Sites are numbered by element in the order of the structure's list, and are given only where an element's atoms differ by 0.05 e or more.", "A Bader charge is not an oxidation state: in a salt it's usually smaller, and in an alloy it also counts how the atoms share the space.", "Our own script averages the atoms' charges, and gives any maximum of the density on a bond between two like atoms of a non-metal or metalloid to those atoms.", "The remaining notes are on the crystal's structure and ground state.", "In a crystal of molecules, the gap in r²SCAN+rVV10 was typically 35 to 45% narrower than by G₀W₀ in our tests."], "values": {"mean_charges_e": {"C": 0.07, "H": 0.06, "N": -1.26, "S": 0.26}, "charges_of_unlike_sites_e": {"C1": 0.37, "C2": -0.01, "C3": 0.77, "C4": -0.31, "C5": 0.02, "C6": -0.05, "C7": -0.28, "H1": 0.01, "H2": 0.07, "H3": 0.02, "H4": 0.03, "H5": 0.16, "H6": 0.03, "H7": 0.05, "H8": 0.11}, "mean_basin_volumes_Å3": {"C": 10.0, "H": 6.2, "N": 15.4, "S": 24.6}}, "structure": {"cell": {"a": 7.312, "b": 11.081, "c": 8.462, "beta": 111.55}, "sites": [["C", "4e", 0.0606, 0.0428, 0.0698], ["C", "4e", 0.177, 0.6456, 0.0331], ["C", "4e", 0.202, 0.0422, 0.3709], ["C", "4e", 0.2409, 0.6956, 0.1912], ["C", "4e", 0.2481, 0.5262, 0.0297], ["C", "4e", 0.2692, 0.1711, 0.3851], ["C", "4e", 0.3645, 0.0125, 0.6899], ["H", "4e", 0.025, 0.6252, 0.4372], ["H", "4e", 0.0787, 0.6893, 0.9198], ["H", "4e", 0.1925, 0.0694, 0.0453], ["H", "4e", 0.2042, 0.2202, 0.2662], ["H", "4e", 0.207, 0.7156, 0.7272], ["H", "4e", 0.2331, 0.2186, 0.4829], ["H", "4e", 0.4294, 0.1738, 0.4226], ["H", "4e", 0.441, 0.0973, 0.7275], ["N", "4e", 0.1121, 0.5157, 0.733], ["S", "4e", 0.3875, 0.5964, 0.3393]], "relaxed_in": "r²SCAN+rVV10", "starting_structure": "a measured one from the Crystallography Open Database"}, "ground_state": {"method": "r²SCAN+rVV10", "program": "our DFT code", "energy_above_hull_meV_per_atom": 200, "magnetic_order": "none"}, "run_times": {"this_property": ["Our DFT code, r²SCAN+rVV10 single point with Bader charges (68 atoms, 72 k-points): 32 s on 16 vCPUs (Intel Xeon)."]}}